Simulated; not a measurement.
{"formula": "EuGd2BeO5", "space_group": "P2_1/c", "property": "Bader charges", "method": {"name": "r²SCAN, with Bader's analysis of the density", "program": "our DFT code", "known_error": "In our tests on over 100 crystals, our DFT code's and VASP's mean charges of an element differed by 0.01 e in the median, and by about 0.3 e at most, in perchlorates, where our DFT code's match a calculation with all the electrons."}, "notes": ["Sites are numbered by element in the order of the structure's list, and are given only where an element's atoms differ by 0.05 e or more.", "A Bader charge is not an oxidation state: in a salt it's usually smaller, and in an alloy it also counts how the atoms share the space.", "Our own script averages the atoms' charges, and gives any maximum of the density on a bond between two like atoms of a non-metal or metalloid to those atoms.", "The remaining notes are on the crystal's structure and ground state.", "r²SCAN can make the volume of a compound of divalent Eu 5% too small.", "r²SCAN puts europium's filled 4f states too high, so the real gap may be much wider than r²SCAN's.", "r²SCAN can choose the wrong magnetic order, or give one to a crystal that really has none."], "caution": "The crystal's structure or ground state is in some doubt; see the notes after the results.", "structure": {"cell": {"a": 7.126, "b": 6.475, "c": 9.395, "beta": 90.44}, "sites": [["Eu", "4e", 0.0203, 0.0821, 0.3277], ["Gd", "4e", 0.2507, 0.5953, 0.4775], ["Gd", "4e", 0.4774, 0.083, 0.3236], ["Be", "4e", 0.2549, 0.1926, 0.5996], ["O", "4e", 0.0592, 0.1938, 0.0657], ["O", "4e", 0.269, 0.1325, 0.7747], ["O", "4e", 0.2745, 0.6658, 0.7208], ["O", "4e", 0.2707, 0.522, 0.0092], ["O", "4e", 0.4431, 0.181, 0.0687]], "relaxed_in": "r²SCAN", "starting_structure": "a measured one from the Crystallography Open Database"}, "values": {"mean_charges_e": {"Eu": 1.55, "Gd": 2.1, "Be": 1.74, "O": -1.5}, "charges_of_unlike_sites_e": {"O1": -1.54, "O2": -1.52, "O3": -1.42, "O4": -1.51, "O5": -1.52}, "mean_basin_volumes_Å3": {"Eu": 16.5, "Gd": 13.7, "Be": 1.3, "O": 12.6}}, "ground_state": {"method": "r²SCAN", "program": "our DFT code", "energy_above_hull_meV_per_atom": 0, "magnetic_order": "ferrimagnetic", "kind_of_order_is_decided_in_this_method": false}, "notes_on_the_results": {"notes": ["The remaining notes are on the crystal's structure and ground state.", "The magnetic order is undecided, since the lowest states are too close to rank with confidence."]}, "run_times": {"this_property": ["Our DFT code, r²SCAN single point with Bader charges (36 atoms, 96 k-points, spin-polarised): 3.3 min on 16 vCPUs (AMD EPYC)."]}}